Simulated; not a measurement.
{"film": "Mo3Si", "face": "Mo₃Si(110)", "precursor": "MoI4", "co_reactants": ["SiH3N(CH3)2"], "about": "A calculated cycle of thermal atomic layer deposition (ALD), in growth on one face of the film itself, so it says nothing of nucleation on another material. Its values are calculated, and use a measurement only where they say so. The precursor and the process may never have been tried, and volatility wasn't calculated. * marks an adsorbed species, (g) a gas and (s) a solid. Formulas show which atoms are joined, and no multiple bonds.", "caveat": "In rev-vdW-DF2's tests of this slab with Cl, CO and an adatom, a finer k-mesh than the energies' moved an energy of adsorption by up to 0.008 eV (0.5%), a wider cell (where the site was the same) by 0.005 eV (0.3%), and more held layers by 0.05 eV (3.1%), where the percentages are of those energies' mean size.", "series": ["Thermal ALD on Mo₃Si(110) with SiH3N(CH3)2, in which the metal's precursor changes", "Thermal ALD on Mo₃Si(110) from MoI4, in which the co-reactant changes", "Thermal ALD from MoI4 and SiH3N(CH3)2, in which the film or its face changes"], "conditions": "MoI4 at 10 Pa for 2 s, then SiH3N(CH3)2 at 100 Pa for 10 s, each followed by 5 s in vacuum.", "method": {"slab": "The slab was cut from the crystal at rev-vdW-DF2's lattice (a = 4.891 Å), and is 6.7 Å thick, with its lowest 44% of atoms held and Si outermost. In rev-vdW-DF2 it had the lowest surface energy of 15 endings of 5 low-index faces that aren't polar, each in its smallest cell, at chemical potentials midway between those of the film's equilibria with its two neighbouring solids.", "dft": "Plane-wave PAW DFT in our DFT code. Each adsorbed fragment and each step was calculated alone on a slab about 11 to 14 Å wide. Learned potentials proposed poses and paths, and rev-vdW-DF2 gave the structures and the adsorbates' harmonic vibrations. r²SCAN+rVV10, optB88-vdW and RPBE are single points on those. optB88-vdW is close kin to rev-vdW-DF2, so their agreement shows little. RPBE has no dispersion, and can leave a molecule unbound on those structures, which acts as a false barrier to its landing, so its kinetics means little for bulky precursors.", "network": "The steps were listed by rule: the loss of each ligand, the scissions of small fragments, chosen transfers of H and of ligands, and the ways to volatile products. A step outside that list may be faster. A metal complex or silane that any of our cycles doses is taken only in the pose in which it lands, even where a step makes it on the face. Some have a form that is lower by 0.2 to about 2 eV, so such a step can be far too slow. A larger ligand breaks down only by the one or two routes that a rough search with the learned potential PET-MAD found easiest, and takes H in one order. That choice matters: for one Ru precursor, adding other cycles' carbon fragments cut the growth 7 to 600 times, and the precursor's own deposition thousands of times.", "rates": "Harmonic transition-state theory, on the adsorbates' own modes less a saddle's lowest, with those under 50 cm⁻¹ raised to that, and ideal gases with their full entropy. There's no tunnelling, and equivalent paths count once. Diffusion and a molecule's landing in its adsorbed state are assumed to have no barrier. An atom joins or leaves a solid, with no barrier, as a bare adatom. On a flat face a lone one usually lies well above the solid, so the last ligand may leave more easily at a real step or island. A metal atom can also do so with one of the face's O, as at a kink, and in a further run with one halogen. Either can give etching, which may or may not be real. Where DFT's layers of a compound film's own elements, or of Al or Zn, gather into islands, atoms also pass straight between those and the solids, which can speed etching as well as growth, though a step's values are a lone adatom's. Other atoms first have to leave theirs.", "simulation": "Our own mean-field rate equations, with 15 sites a nm² and nothing fitted to measurements, ran from the clean face for up to 100 cycles. Residues can go on building up for thousands, so even a growth that isn't marked as still changing may later fall, or stop. By-products never return, one with a metal, Si or B but no C or H leaves no faster than its vapour pressure in that functional allows (where it isn't also a reactant, and the calculated solids and 100 Pa of O2 can make it up; RPBE's is often many powers of ten above the others', and can give false etching), and the face keeps its structure. In a cycle, residues stay on top and block the face, and a solid that their chemical potentials favour is only noted. The precursor was also run by itself, on the steps that all its cycles on this face share, and once more with its metal's carbides, nitrides, oxides and phosphides free to grow and one atomic layer of the film within reach. Any carbon of its own can also become graphite, with no barrier, in a third such run, and in no other. In those three its own O, and its N except on a nitride, are crowded as its other fragments are. No other solid has a surface of its own, so the model can miss the growth of an oxide that ends a real window. The cycles ended sooner only where they repeated exactly, or were very slow to integrate. Any others are marked as still changing if their deposit varied by over 5% plus 0.005 atoms a nm² in the last 30, unless they swing. A swing's mean can depend on the time steps. The metal and each calculated compound of the film's two elements can grow, with no barrier to nucleation or to mixing, though a bare metal atom reaches a compound only through its pure solid, and one atomic layer of the earlier film can react in each cycle, or in the whole of a reactant's run by itself. Many windows rest on that depth. Si or B that nothing takes up stays adsorbed, so its dose limits itself by assumption. Bare foreign adatoms that are under 1e-20 a site name no solid, unless the face also holds islands of them, or bare carbon chains.", "crowding": "A fragment's binding weakens as in DFT's layers of it, or of one with the same two or more atoms other than H, and steeply beyond the densest, which a small cell can make too sharp for a large ligand. Any other, and NH3, is raised by the layer's spreading pressure times its van der Waals footprint, and if it's volatile by at most its binding. Any attraction in DFT's layers is left out, unless single atoms gather into islands. A gas with a calculated vapour pressure counts as volatile above 1e-4 Pa, a sharp switch that can itself start or stop the growth. Only this cycle's own layers lend their curves, so another cycle on this face may crowd the same fragment differently. A molecule that may lie on top of the layer takes almost no room, so one that evaporates slowly can pile up past a layer. A metal complex's saddle is raised as its reactants are, and any other by the mean of its two sides. There are no hydrogen bonds between unlike species, so NH3 and H2O are hindered too much. In 5678 of our rev-vdW-DF2 calculations of a fragment or a saddle in a layer of another, made after this rule was chosen, the mean rise was 0.52 eV, and 0.80 eV by this rule, whose mean error was 0.50 eV (77% of the rises' mean size). 40% of those layers were of O, CO, Cl or F, and 75% on pure metals. A full layer can jam, since a step's products need their whole size in it, which can give a false lack of growth. Growth can be very sensitive to those sizes: making one residue 7% smaller cut one cycle's a hundredfold, and giving fragments that differ only in H their own sizes, in place of one, moved some onsets by over 200 K, in several functionals alike. The model also assumes that H crowds only H, that bare metal atoms crowd only each other, that a co-reactant's own O, N, halogen, Si, B, Al or Zn species crowd only each other (but for O beside a halide or oxide precursor), and that all the rest crowd each other. In DFT's layers those groups do crowd each other. The assumption stands in for a real layer's defects and for reactions on top of it, so the groups' amounts can add up to more than a real face holds. One further run has a single group. Where a layer was calculated in two cells, and its lone fragment binds more strongly in the wider one than in the narrower, that gain is left out, as is any smaller repulsion."}, "checks_against_measurements": ["This model missed our pass mark against published processes (70% of each outcome right, and temperatures within 50 K, better than guessing their median and 75% in order). So did an earlier version, whose cases guided its changes. It ran at its own doses, on flat faces, and is fitted to no case, but wasn't built blind to any. Growth counted, self-limited or not, at any temperature that the paper tried, unless one foreign solid stayed favoured. The figures are rev-vdW-DF2's. Its new cases are too few for a pass. Of 6 processes that grew the metal, it grew it in 3, but all of those are just old cases with one more dose. In 6 that grew an oxide or a nitride, it grew no metal, but nothing else either. For 7 precursors, its temperatures of decomposition were a mean 219 K from the published ones (42% of the absolute temperature; +162 K with its sign), or 120 K (23%; +40 K) if their carbon can become graphite, against 85 K for guessing their median. Many of the published ones are only upper bounds, and one is disputed. On the old cases, which are no test of the changes, it grew the metal in 19 of the 24 that did (RPBE in 4, and rev-vdW-DF2 in 2 if every adsorbate crowds every other), and wrongly in 3 of the 11 that didn't. It was off by 78 K (16%; +58 K) in 18 lowest reported temperatures of growth, against 47 K for guessing, and by 267 K (50%; +255 K) in 8 of decomposition, or 126 K (24%; +37 K) with graphite, against 86 K. Temperatures outside 50 to 650 °C count as those ends, and without graphite 9 of the 15 precursors didn't decompose below 650 °C. Most of the processes that grew the metal burn the ligands of Ru, Rh or Ir, and none confirms the model's growth from a chloride, or of a silicide or an aluminide.", "Against the tabulated enthalpies of 26 whole reactions of 12 precursors (halides, carbonyls and RuO₄), for each molecule of precursor, the mean absolute error was 1.57 eV (47% of the mean size) in rev-vdW-DF2, 1.59 (47%) in r²SCAN+rVV10, 1.94 (57%) in optB88-vdW and 1.76 (52%) in RPBE. Every one was too far uphill in every method, so the methods' spread doesn't show this error. VASP repeated three of them in all but RPBE, and was a further 0.05 to 0.36 eV uphill (2% to 13% of the error). In rev-vdW-DF2, 93 differences between them of over 0.3 eV (5.1 on average) were 15% off, and 95% had the right sign. So rev-vdW-DF2 missed our pass mark (0.5 eV and 15%). For 3 that burn two precursors' ligands, the mean absolute error was 5.53 eV (8.9% of the mean size) in rev-vdW-DF2, 4.46 (7.1%) in r²SCAN+rVV10, 5.67 (9.1%) in optB88-vdW and 4.88 (7.8%) in RPBE. So rev-vdW-DF2 missed our pass mark (the same).", "Against 15 barriers of small molecules on Ru, Rh, Ir and NiAl, derived from measurements (three are those of functionals that match molecular beams, one of them RPBE), the mean absolute error was 0.41 eV (46% of the mean size) in rev-vdW-DF2, 0.50 (55%) in r²SCAN+rVV10, 0.35 (39%) in optB88-vdW and 0.16 (18%) in RPBE. On average rev-vdW-DF2 put the 7 from the gas 0.56 eV (77%) too low, the 5 splittings on the surface 0.29 eV (31%) too low and the 3 recombinations 0.28 eV (22%) too high. In rev-vdW-DF2, 29 differences between them of over 0.2 eV (0.87 on average) were 58% off, and 86% had the right sign. So rev-vdW-DF2 missed our pass mark (0.2 eV and 25%, with differences under 50% off and 85% right in sign). RPBE met it. Trends between faces are barely tested. No measured case had a halogen, a precursor or a large ligand, or was on Mo or a silicide.", "Against 9 binding energies of H, O and small molecules on Ru, Rh and Ir, derived from measurements, the mean absolute error was 0.33 eV (29% of the mean size) in rev-vdW-DF2, 0.49 (43%) in r²SCAN+rVV10, 0.33 (29%) in optB88-vdW and 0.29 (25%) in RPBE. In rev-vdW-DF2, all of them were too strong. RPBE's error is mostly that of NH₃ and two alkanes, which it binds too weakly or not at all. In rev-vdW-DF2, 7 differences between them of over 0.2 eV (0.61 on average) were 25% off, and 100% had the right sign. So rev-vdW-DF2 missed our pass mark (0.2 eV and 25%, with differences under 50% off and 85% right in sign). Trends between faces are barely tested. No measured case had a halogen, a precursor or a large ligand, or was on Mo or a compound."], "this_network": {"fragments": 69, "steps": {"with a saddle": 103, "with no saddle on their lowest proposed path": 2, "with an estimated top": 6, "dropped, since a fragment of theirs falls apart by itself": 1}, "layers": 16}, "how_steps_are_given": "Each functional's list is the reaction energy and the barrier (electronic, in eV), and log10 of the rate constant per second at 200, 300 and 400 °C. All are for the bare face, and count from reactants that lie apart, so crowding changes them. A rate is the constant times each reactant's coverage, and a landing's is for one site at its dose's pressure. The bonds and the prefactor are rev-vdW-DF2's, and the prefactor goes with the electronic barrier at 300 °C. The lists of fastest steps rank only scissions, chosen transfers and desorption, and not additions or most other reverse steps, which may be faster.", "cycle": {"simulation": "rev-vdW-DF2's at 150 °C", "outcome": "self-limited growth, off the film's composition; a dose converts or removes nearly all of the main solid within reach, so the amounts may depend on that assumed depth", "its last cycle's balance for each Mo atom, to two figures, without traces but with side reactions, which an endless supply of gas can make huge": "MoI4(g) + 3.1 SiH3N(CH3)2(g) → MoSi2(s) + 0.88 SiI4(g) + 3.1 CH3NCH2(g) + 0.24 SiI2(g) + 6.2 H2(g)", "doubt": "For its gases to leave at 150 °C, the model's crowding has to weaken their binding: SiI2's by at least 1.4 eV. On a real face they may stay, or react in another way.", "route": "One closed route along that cycle's net flows, for one unit of MoSi2. Others run beside it, so its net reaction needn't be the balance.", "net": {"reaction": "MoI4(g) + 3 SiH3N(CH3)2(g) → MoSi2(s) + SiI4(g) + 3 CH3NCH2(g) + 6 H2(g)", "electronic energy, and free energy at 200, 300 and 400 °C with each gas at 1 bar, in eV": {"rev-vdW-DF2": [0.92, -2.99, -3.66, -4.34], "r²SCAN+rVV10": [1.66, -2.25, -2.92, -3.6], "optB88-vdW": [1.57, -2.34, -3.01, -3.69], "RPBE": [0.98, -2.94, -3.61, -4.28]}, "agreement": "The functionals agree on the sign at 300 °C, where they differ by up to 0.74 eV, or 22% of its mean size.", "by_other_methods": {"about": "Enthalpy at 298 K, partly from measurement. The gases and the solid's free atoms are in each method, in Gaussians, with rev-vdW-DF2's vibrations. The atoms condense by their elements' measured enthalpies of sublimation (CRC Handbook, 2000), and a compound forms from its elements in rev-vdW-DF2. It has no spin–orbit coupling, whose lowering of a heavy atom would put deposition further downhill. No rate or simulation uses it. Against the tabulated enthalpies of 12 reductions of gaseous halides and oxides by H₂, the mean absolute error was 0.46 eV (20% of the mean size) in ωB97M-V, 0.55 (23%) in ωB97M(2) and 0.35 (15%) in CCSD(T). So ωB97M-V missed our pass mark (0.5 eV and 15%). On the 26 reactions by which the slabs' methods were checked, the mean absolute error was 0.72 eV (21% of the mean size) in ωB97M-V, 0.85 (25%) in ωB97M(2) and 0.32 (9.4%) in CCSD(T). On the 3 that burn ligands, the mean absolute error was 1.68 eV (2.7% of the mean size) in ωB97M-V, 1.68 (2.7%) in ωB97M(2) and 0.32 (2.1%) in CCSD(T) (on the 1 that gave a value). No scored case had Rh or Ir.", "enthalpy_at_25_°C_eV": {"CCSD(T)": -0.38, "ωB97M-V": -0.29, "ωB97M(2)": 0.23}}}, "doses": [{"dose": "MoI4", "sum": "MoI4(g) + 8/5 Si* → 1/5 Mo5Si3(s) + SiI4(g)", "steps": [{"step": "MoI4(g) → MoI4*", "rev-vdW-DF2": [-4.06, 0.0, 3.5, 3.5, 3.4], "r²SCAN+rVV10": [-3.8, 0.0, 3.5, 3.5, 3.4], "optB88-vdW": [-3.94, 0.0, 3.5, 3.5, 3.4], "RPBE": [-2.04, 0.0, 3.5, 3.5, 3.4]}, {"step": "MoI4* → MoI3* + I*, with no saddle by assumption", "note": "Many starts of MoI4* fell apart as they relaxed on the learned potential PET-MAD, so the simulation lets it split and rejoin with no saddle, beside any path that has one. DFT didn't test that.", "reaction_energy_eV": {"rev-vdW-DF2": -0.88, "r²SCAN+rVV10": -0.88, "optB88-vdW": -0.81, "RPBE": -0.79}}, {"step": "MoI3* → MoI2* + I*", "rev-vdW-DF2": [0.12, 0.26, 9.5, 9.9, 10.3], "r²SCAN+rVV10": [0.13, 0.29, 9.2, 9.7, 10.1], "optB88-vdW": [0.12, 0.23, 9.8, 10.2, 10.5], "RPBE": [-0.01, 0.2, 10.1, 10.4, 10.7], "bonds_at_the_saddle": "Mo–I 4.18 Å", "log10_prefactor": 12.2}, {"step": "MoI2* → MoI* + I*", "rev-vdW-DF2": [0.47, 0.5, 7.4, 8.3, 9.0], "r²SCAN+rVV10": [0.5, 0.54, 6.9, 7.9, 8.6], "optB88-vdW": [0.45, 0.47, 7.7, 8.6, 9.2], "RPBE": [0.22, 0.33, 9.2, 9.8, 10.2], "bonds_at_the_saddle": "Mo–I 3.88 Å", "log10_prefactor": 12.7}, {"step": "MoI* → Mo* + I*", "rev-vdW-DF2": [0.73, 0.9, 2.8, 4.5, 5.7], "r²SCAN+rVV10": [0.82, 0.95, 2.3, 4.0, 5.3], "optB88-vdW": [0.76, 0.91, 2.7, 4.4, 5.6], "RPBE": [0.89, 0.99, 1.9, 3.7, 5.0], "bonds_at_the_saddle": "Mo–I 3.90 Å", "log10_prefactor": 12.4}, {"step": "Mo* → Mo(s)", "reaction_energy_eV": {"rev-vdW-DF2": -1.19, "r²SCAN+rVV10": -1.27, "optB88-vdW": -1.19, "RPBE": -1.09}}, {"step": "1/2 Mo(s) + Si* → 1/2 MoSi2(s)", "times": "2", "reaction_energy_eV": {"rev-vdW-DF2": -0.33, "r²SCAN+rVV10": -0.4, "optB88-vdW": -0.3, "RPBE": -0.4}}, {"step": "5/7 MoSi2(s) → 1/7 Mo5Si3(s) + Si*", "times": "7/5", "reaction_energy_eV": {"rev-vdW-DF2": 0.2, "r²SCAN+rVV10": 0.25, "optB88-vdW": 0.17, "RPBE": 0.26}}, {"step": "Si* + I* → SiI*", "rev-vdW-DF2": [0.41, 0.57, 6.0, 7.1, 7.8], "r²SCAN+rVV10": [0.35, 0.51, 6.6, 7.6, 8.2], "optB88-vdW": [0.34, 0.57, 5.9, 7.0, 7.8], "RPBE": [0.11, 0.4, 7.8, 8.6, 9.1], "bonds_at_the_saddle": "Si–I 2.52 Å", "log10_prefactor": 12.1}, {"step": "SiI* + I* → SiI2*", "note": "Its lowest proposed path only rose, with no saddle, so the barrier is a lower bound for that path.", "rev-vdW-DF2": [-0.02, 0.0, 12.6, 12.6, 12.6], "r²SCAN+rVV10": [0.19, 0.23, 10.1, 10.6, 10.8], "optB88-vdW": [-0.04, 0.0, 12.8, 12.7, 12.7], "RPBE": [0.31, 0.35, 8.9, 9.5, 9.9], "log10_prefactor": 12.6}, {"step": "SiI2* + I* → SiI3*", "rev-vdW-DF2": [0.14, 0.3, 9.0, 9.5, 9.9], "r²SCAN+rVV10": [0.03, 0.21, 9.9, 10.3, 10.6], "optB88-vdW": [0.1, 0.27, 9.3, 9.8, 10.2], "RPBE": [-0.05, 0.13, 10.8, 11.0, 11.2], "bonds_at_the_saddle": "Si–I 3.35 Å", "log10_prefactor": 12.2}, {"step": "SiI3* + I* → SiI4*, with no saddle by assumption", "note": "Many starts of SiI4* fell apart as they relaxed on the learned potential PET-MAD, so the simulation lets it split and rejoin with no saddle, beside any path that has one. DFT didn't test that.", "reaction_energy_eV": {"rev-vdW-DF2": 0.56, "r²SCAN+rVV10": 0.56, "optB88-vdW": 0.56, "RPBE": 0.63}}, {"step": "SiI4* → SiI4(g)", "rev-vdW-DF2": [2.56, 2.56, -9.3, -4.7, -1.6], "r²SCAN+rVV10": [2.46, 2.46, -8.3, -3.9, -0.9], "optB88-vdW": [2.56, 2.56, -9.3, -4.8, -1.6], "RPBE": [0.92, 0.92, 8.1, 9.7, 10.7], "log10_prefactor": 17.7}]}, {"dose": "SiH3N(CH3)2", "sum": "1/5 Mo5Si3(s) + 3 SiH3N(CH3)2(g) → MoSi2(s) + 3 CH3NCH2(g) + 6 H2(g) + 8/5 Si*", "steps": [{"step": "SiH3N(CH3)2(g) → SiH3N(CH3)2*", "times": "3", "rev-vdW-DF2": [-2.26, 0.0, 5.0, 4.9, 4.9], "r²SCAN+rVV10": [-2.46, 0.0, 5.0, 4.9, 4.9], "optB88-vdW": [-2.1, 0.0, 5.0, 4.9, 4.9], "RPBE": [-1.1, 0.0, 5.0, 4.9, 4.9]}, {"step": "SiH3N(CH3)2* → SiH2N(CH3)2* + H*", "times": "3", "rev-vdW-DF2": [0.24, 0.24, 10.7, 11.2, 11.5], "r²SCAN+rVV10": [0.29, 0.29, 10.2, 10.8, 11.2], "optB88-vdW": [0.26, 0.26, 10.5, 11.0, 11.4], "RPBE": [0.28, 0.28, 10.3, 10.9, 11.3], "bonds_at_the_saddle": "Si–H 2.33 Å", "log10_prefactor": 13.3}, {"step": "SiH2N(CH3)2* → SiHN(CH3)2* + H*", "times": "3", "rev-vdW-DF2": [0.35, 0.35, 9.4, 10.1, 10.6], "r²SCAN+rVV10": [0.38, 0.38, 9.0, 9.8, 10.3], "optB88-vdW": [0.36, 0.36, 9.2, 10.0, 10.5], "RPBE": [0.46, 0.46, 8.2, 9.1, 9.7], "bonds_at_the_saddle": "Si–H 2.53 Å", "log10_prefactor": 13.1}, {"step": "SiHN(CH3)2* → SiN(CH3)2* + H*", "times": "3", "rev-vdW-DF2": [0.27, 0.28, 10.6, 11.1, 11.5], "r²SCAN+rVV10": [0.28, 0.28, 10.5, 11.0, 11.4], "optB88-vdW": [0.44, 0.44, 8.8, 9.6, 10.2], "RPBE": [0.31, 0.31, 10.1, 10.8, 11.2], "bonds_at_the_saddle": "Si–H 2.46 Å", "log10_prefactor": 13.6}, {"step": "SiN(CH3)2* → N(CH3)2* + Si*", "times": "3", "rev-vdW-DF2": [-0.09, 0.21, 11.5, 11.9, 12.1], "r²SCAN+rVV10": [-0.09, 0.24, 11.2, 11.6, 11.9], "optB88-vdW": [-0.08, 0.2, 11.6, 12.0, 12.2], "RPBE": [-0.01, 0.14, 12.3, 12.5, 12.7], "bonds_at_the_saddle": "N–Si 2.77 Å", "log10_prefactor": 13.8}, {"step": "N(CH3)2* → CH3NCH2* + H*", "times": "3", "rev-vdW-DF2": [0.37, 0.94, 4.1, 5.6, 6.6], "r²SCAN+rVV10": [0.41, 1.01, 3.3, 5.0, 6.1], "optB88-vdW": [0.44, 1.02, 3.2, 4.9, 6.1], "RPBE": [0.55, 1.06, 2.8, 4.6, 5.8], "bonds_at_the_saddle": "C–H 1.56 Å", "log10_prefactor": 13.9}, {"step": "CH3NCH2* → CH3NCH2(g)", "times": "3", "rev-vdW-DF2": [1.68, 1.68, 1.1, 4.0, 6.1], "r²SCAN+rVV10": [1.74, 1.74, 0.4, 3.5, 5.6], "optB88-vdW": [1.66, 1.66, 1.2, 4.1, 6.2], "RPBE": [0.68, 0.68, 11.7, 12.8, 13.1], "log10_prefactor": 18.8}, {"step": "1/7 Mo5Si3(s) + Si* → 5/7 MoSi2(s)", "times": "7/5", "reaction_energy_eV": {"rev-vdW-DF2": -0.2, "r²SCAN+rVV10": -0.25, "optB88-vdW": -0.17, "RPBE": -0.26}}, {"step": "2 H* → H2*", "times": "6", "rev-vdW-DF2": [-0.2, 0.04, 13.0, 13.1, 13.1], "r²SCAN+rVV10": [-0.16, 0.1, 13.0, 13.1, 13.1], "optB88-vdW": [-0.27, 0.0, 13.0, 13.1, 13.1], "RPBE": [-0.3, 0.0, 13.0, 13.1, 13.1], "bonds_at_the_saddle": "H–H 1.39 Å", "log10_prefactor": 13.4}, {"step": "H2* → H2(g)", "times": "6", "rev-vdW-DF2": [0.38, 0.38, 11.6, 12.2, 12.5], "r²SCAN+rVV10": [0.45, 0.45, 10.9, 11.5, 12.0], "optB88-vdW": [0.32, 0.32, 12.2, 12.6, 12.9], "RPBE": [0.16, 0.16, 13.0, 13.1, 13.1], "log10_prefactor": 15.5}]}]}, "competing_reactions": {"fastest_steps_of_each_reactant_and_ligand": {"MoI4*": [{"step": "MoI4* → MoI3* + I*, with no saddle by assumption", "values": "as above"}, {"step": "MoI4* → MoI3* + I*", "rev-vdW-DF2": [-0.88, 0.27, 9.9, 10.4, 10.8], "r²SCAN+rVV10": [-0.88, 0.3, 9.7, 10.2, 10.6], "optB88-vdW": [-0.81, 0.27, 10.0, 10.5, 10.9], "RPBE": [-0.79, 0.33, 9.3, 9.9, 10.3], "bonds_at_the_saddle": "Mo–I 3.29 Å", "log10_prefactor": 12.9}, {"step": "MoI4* + Si* → MoI3* + SiI*", "note": "Its top isn't a converged saddle, but is held where a learned potential's was.", "rev-vdW-DF2": [-0.47, 0.46, 7.8, 8.7, 9.3], "r²SCAN+rVV10": [-0.52, 0.5, 7.4, 8.3, 9.0], "optB88-vdW": [-0.47, 0.44, 8.1, 8.9, 9.5], "RPBE": [-0.67, 0.46, 7.9, 8.7, 9.3], "log10_prefactor": 12.8}, {"step": "MoI4* → MoI4(g)", "rev-vdW-DF2": [4.06, 4.06, -23.5, -16.2, -11.1], "r²SCAN+rVV10": [3.8, 3.8, -20.8, -14.0, -9.2], "optB88-vdW": [3.94, 3.94, -22.3, -15.2, -10.2], "RPBE": [2.04, 2.04, -2.1, 1.5, 4.0], "log10_prefactor": 19.5}], "SiH3N(CH3)2*": [{"step": "SiH3N(CH3)2* → SiH2N(CH3)2* + H*", "values": "as above"}, {"step": "SiH3N(CH3)2* → N(CH3)2* + SiH3*", "rev-vdW-DF2": [0.44, 1.54, -1.8, 1.0, 2.9], "r²SCAN+rVV10": [0.49, 1.66, -3.1, -0.1, 2.0], "optB88-vdW": [0.46, 1.52, -1.7, 1.1, 3.0], "RPBE": [0.46, 1.6, -2.4, 0.4, 2.5], "bonds_at_the_saddle": "N–Si 3.22 Å", "log10_prefactor": 14.5}, {"step": "SiH3N(CH3)2* → SiH3N(CH3)2(g)", "rev-vdW-DF2": [2.26, 2.26, -4.4, -0.3, 2.5], "r²SCAN+rVV10": [2.46, 2.46, -6.5, -2.0, 1.1], "optB88-vdW": [2.1, 2.1, -2.6, 1.1, 3.8], "RPBE": [1.1, 1.1, 7.9, 9.9, 11.2], "log10_prefactor": 19.6}]}, "the_precursor_alone": {"about": "One dose and purge of the precursor on the clean face at 400 °C, in rev-vdW-DF2's simulation.", "gases_given_off_less_taken_up_per_nm2": {"I2(g)": 13000, "MoI4(g)": -6600, "I(g)": 5.2, "SiI4(g)": 2.6, "MoI3(g)": 0.012}, "left_on_each_nm2": {"I*": 5.8}, "one_of_its_routes": "MoI4(g) → Mo(s) + 2 I2(g)", "steps": [{"step": "MoI4(g) → MoI4*", "values": "as above"}, {"step": "MoI4* → MoI3* + I*, with no saddle by assumption", "values": "as above"}, {"step": "MoI3* → MoI2* + I*", "values": "as above"}, {"step": "MoI2* → MoI* + I*", "values": "as above"}, {"step": "MoI* → Mo* + I*", "values": "as above"}, {"step": "2 I* → I2(g)", "times": "2", "note": "No minimum was found for I2*, whose pieces stand for it.", "rev-vdW-DF2": [2.89, 2.89, -14.8, -9.5, -5.9], "r²SCAN+rVV10": [3.02, 3.02, -16.2, -10.7, -6.9], "optB88-vdW": [2.9, 2.9, -14.9, -9.6, -6.0], "RPBE": [2.05, 2.05, -5.8, -2.2, 0.4], "log10_prefactor": 15.8}, {"step": "Mo* → Mo(s)", "values": "as above"}]}, "by_thermodynamics": {"about": "Each reactant's most favourable overall reaction by itself or with the film, whatever its rate, among the calculated solids and this network's gases, by rev-vdW-DF2's free energy at 300 °C.", "MoI4": {"reaction": "3/4 Mo3Si(s) + MoI4(g) → 1/4 Mo5Si3(s) + 2 MoI2(s)", "electronic energy, and free energy at 200, 300 and 400 °C with each gas at 1 bar, in eV": {"rev-vdW-DF2": [-2.58, -1.39, -1.16, -0.93], "r²SCAN+rVV10": [-2.49, -1.3, -1.07, -0.84], "optB88-vdW": [-2.72, -1.53, -1.3, -1.07], "RPBE": [-0.89, 0.3, 0.53, 0.76]}, "agreement": "The functionals disagree on the sign at 300 °C, where they differ by up to 1.83 eV, or 180% of its mean size."}, "SiH3N(CH3)2": {"reaction": "53/16 Mo3Si(s) + SiH3N(CH3)2(g) → 19/16 Mo5Si3(s) + 1/4 Si3N4(s) + 2 Mo2C(s) + 9/2 H2(g)", "electronic energy, and free energy at 200, 300 and 400 °C with each gas at 1 bar, in eV": {"rev-vdW-DF2": [-1.66, -4.09, -4.44, -4.81], "r²SCAN+rVV10": [-1.33, -3.76, -4.12, -4.48], "optB88-vdW": [-1.66, -4.09, -4.44, -4.81], "RPBE": [-0.62, -3.06, -3.41, -3.78]}, "agreement": "The functionals agree on the sign at 300 °C, where they differ by up to 1.03 eV, or 25% of its mean size."}}, "decomposition_in_the_gas": {"method": "Single points in Gaussian bases in our DFT code, on PBE0-D3(BJ) structures, for the single steps that a search with the learned potential OrbMol-v2 found likeliest. Saddles have transition-state theory's rates, and bonds that break without one a ceiling, from rejoining at every collision. The rates are for 10 Pa of the vapour in 100 Pa of N2, and are forward ones alone, so less is lost where the products rejoin. Surfaces, chains and routes of several steps aren't counted, and can be far faster. Against 5 measured rates of silanes' and aluminium alkyls' eliminations at high pressure, the rates were off by a mean factor of 18.1 in ωB97M-V, 19.8 in PBE0-D3(BJ) and 86.0 in r²SCAN-D4. As free-energy barriers, in ωB97M-V, 8 differences between them of over 0.2 eV (0.68 on average) were 29% off, and 100% had the right sign. So ωB97M-V missed our pass mark (tenfold, with differences under 50% off and 85% right in sign). No transition metal's rate was checked, nor the slowing at low pressure. These rates aren't in the simulation.", "MoI4": {"fastest_at_400_°C": "MoI4 → MoI3 + I", "doubts": ["Some of these results are doubtful; see the notes after them."], "log10 of a ceiling on the calculated channels' forward rate per second at 200, 300 and 400 °C": {"ωB97M-V": [-5.8, -2.7, -0.6], "PBE0-D3(BJ)": [-8.7, -5.0, -2.5], "r²SCAN-D4": [-10.2, -6.2, -3.5], "ωB97M(2)": [-9.8, -5.8, -3.2], "CCSD(T)": [-8.4, -4.8, -2.3]}, "notes_on_the_results": {"doubts": ["ωB97M-V's energy of MoI4 → MoI3 + I is 27 kJ/mol below CCSD(T)'s 251 (both electronic), so the main value is unsure."]}}, "SiH3N(CH3)2": {"fastest_at_400_°C": "SiH3N(CH3)2 → SiHN(CH3)2 + H2", "log10 of the calculated channels' forward rate per second at 200, 300 and 400 °C": {"ωB97M-V": [-14.8, -9.8, -6.3], "PBE0-D3(BJ)": [-13.4, -8.7, -5.3], "r²SCAN-D4": [-12.9, -8.3, -4.9], "ωB97M(2)": [-15.8, -10.6, -7.0], "CCSD(T)": [-15.0, -10.0, -6.5]}}}}, "simulated_growth": {"about": "Simulated every 25 °C. Growth is the metal's atoms a nm² in the last cycle, and counts from 0.15. It's unlimited, as in chemical vapour deposition, if it's over 30 or if a dose of the precursor by itself still deposits over a quarter as much after 200 to 1,900 s of it, on the shared steps, which lack any traps or routes that this cycle's add. That deposit may then still be changing, by tenfold or more. What one reactant deposits otherwise is named at about that share, and etching is a net loss of the metal. Such rates assume an endless supply of gas. Self-limited growth needn't be saturated, since the cycle may clear the residues that stop a reactant by itself. A window is where growth is self-limited, the metal's share of the deposit is within 9 at.% of the film's, the precursor doesn't go on depositing with its residues, and no foreign solid is named. One is named only if it's favoured at the end of every dose (in unlimited growth, of the precursor's), among the elements and the incomplete set of compounds, nearly all binary, that were calculated. The face also has to hold over one atom a nm² of each of its foreign elements, even if only in whole ligands, so a solid may be favoured within a window too. Of several, the one that gains most for each of its atoms is named, though another may be more stable. Where the cycles swing, and no solid passes that test in all of them, one that passes it in over half of them is named. All four functionals put every checked deposition from a halide, a carbonyl or RuO4 too far uphill, by about half of its enthalpy's mean size, so a lack of growth, or etching, may be false even where they agree.", "doubt": "Any metal from the precursor by itself grows at this compound face's rates, though it would soon cover the face, so such growth may be false. MoI3 leaves as fast as its vapour pressure in the model allows at 425 to 475 °C in r²SCAN+rVV10. That rate is an upper bound, and the pressure can be several powers of ten off, so any etching, onset or end of growth there is unsure. In rev-vdW-DF2 MoI4's dose is over 10,000 times its vapour pressure at 50 to 75 °C, so it would probably just condense there. The model doesn't let it, so any growth there may be false. At 75 °C in optB88-vdW; 75 °C in RPBE the cycles don't settle, but swing, and their mean is given. Such swings need the model's uniform layer, and may not be real. In rev-vdW-DF2 at 150 to 250 °C a dose converts or removes nearly all of the main solid in the one layer within reach, so with a deeper reach it might go on.", "rev-vdW-DF2": {"°C": [100, 150, 200, 250, 300, 350, 400], "Mo in a cycle": [5.8, 13, 19, 50, 270, 1100, 3800], "Si in a cycle": [12, 26, 38, 99, 540, 2200, 7600], "Mo from the precursor alone": [0, 0.18, 3.6, 41, 300, 1600, 6600], "earlier_cycles_that_did_grow_where_the_last_doesn't,_if_ten_or_more": {"50 °C": 18}, "at_50_°C_where_the_cycles_give_no_growth": {"left_on_each_nm2": {"SiI2N(CH3)2*": 2.3, "MoI3*": 1.7, "MoI2*": 0.88, "Si*": 0.2}, "most_limiting_step": "SiI2* → SiI2(g), in the dose and purge of MoI4. Its barrier on the bare face is 2.97 eV. Made ten times faster both ways, it raises the growth a few cycles later from 0.02 to 0.039, the most of 13 tried that pile up no residue. Over the last 20 of 200 more cycles the mean growth is 0.044 with that haste, and 0.02 without."}}, "r²SCAN+rVV10": {"outcomes": {"50 to 125 °C": "no growth of Mo3Si", "150 to 175 °C": "self-limited growth, off the film's composition", "200 to 275 °C": "self-limited growth, off the film's composition, with solid C favoured; a dose converts or removes nearly all of the main solid within reach, so the amounts may depend on that assumed depth", "300 to 325 °C": "unlimited growth, off the film's composition, with solid C favoured; a dose converts or removes nearly all of the main solid within reach, so the amounts may depend on that assumed depth", "350 to 650 °C": "unlimited growth, off the film's composition, with solid C favoured"}, "°C": [100, 150, 200, 250, 300, 350, 400], "Mo in a cycle": [0.018, 0.56, 13, 17, 24, 63, 220], "Si in a cycle": [0.036, 1.1, 27, 34, 48, 130, 440], "Mo from the precursor alone": [0, 0.006, 0.054, 1.2, 10, 64, 330], "at_125_°C_where_the_cycles_give_no_growth": {"left_on_each_nm2": {"Si*": 14, "MoI3*": 2.2, "SiI*": 0.85, "C2*": 0.42}, "most_limiting_step": "MoI* → Mo* + I*, in the dose and purge of MoI4. Its barrier on the bare face is 0.95 eV. Made ten times faster both ways, it raises the growth a few cycles later from 0.09 to 0.33, the most of 17 tried that pile up no residue. Over the last 20 of 200 more cycles the mean growth is 0.33 with that haste, and 0.09 without. It makes a bare adatom, which real growth may not need."}}, "optB88-vdW": {"outcomes": {"50 °C": "no growth of Mo3Si, with solid C favoured", "75 to 100 °C": "self-limited growth, off the film's composition, with solid C favoured", "125 °C": "self-limited growth, off the film's composition", "150 to 200 °C": "self-limited growth, off the film's composition; a dose converts or removes nearly all of the main solid within reach, so the amounts may depend on that assumed depth", "225 °C": "self-limited growth, off the film's composition, with solid C favoured; a dose converts or removes nearly all of the main solid within reach, so the amounts may depend on that assumed depth", "250 to 275 °C": "unlimited growth, off the film's composition, with solid C favoured; a dose converts or removes nearly all of the main solid within reach, so the amounts may depend on that assumed depth", "300 to 650 °C": "unlimited growth, off the film's composition, with solid C favoured"}, "°C": [100, 150, 200, 250, 300, 350, 400], "Mo in a cycle": [4.1, 12, 16, 30, 140, 700, 2300], "Si in a cycle": [8.2, 24, 32, 61, 290, 1400, 4600], "Mo from the precursor alone": [0, 0.056, 1.3, 17, 130, 740, 3200], "where_the_layer_swings_from_cycle_to_cycle_so_that_the_last_ones'_mean_is_given": "75 °C", "at_50_°C_where_the_cycles_give_no_growth": {"left_on_each_nm2": {"SiI2N(CH3)2*": 2.3, "MoI3*": 2.1, "MoI2*": 0.32}, "most_limiting_step": "N(CH3)2* → CH3NCH2* + H*, in the dose and purge of SiH3N(CH3)2. Its barrier on the bare face is 1.02 eV. Made ten times faster both ways, it raises the growth a few cycles later from 0.0016 to 0.0065, the most of 14 tried that pile up no residue. Over the last 20 of 200 more cycles the mean growth is 0.011 with that haste, and 0.0015 without."}}, "RPBE": {"outcomes": {"50 °C": "no growth of Mo3Si", "75 °C": "self-limited growth, off the film's composition, with solid C favoured", "100 °C": "self-limited growth, off the film's composition", "125 to 150 °C": "self-limited growth, off the film's composition; a dose converts or removes nearly all of the main solid within reach, so the amounts may depend on that assumed depth", "175 to 225 °C": "unlimited growth, off the film's composition; a dose converts or removes nearly all of the main solid within reach, so the amounts may depend on that assumed depth", "250 to 650 °C": "unlimited growth, off the film's composition"}, "°C": [100, 150, 200, 250, 300, 350, 400], "Mo in a cycle": [3.8, 13, 38, 260, 1500, 6100, 18000], "Si in a cycle": [7.7, 25, 76, 510, 2900, 12000, 37000], "Mo from the precursor alone": [0.064, 2.2, 27, 240, 1500, 6100, 18000], "where_the_layer_swings_from_cycle_to_cycle_so_that_the_last_ones'_mean_is_given": "75 °C", "at_50_°C_where_the_cycles_give_no_growth": {"left_on_each_nm2": {"SiI2N(CH3)2*": 2.3, "MoI2*": 2.2, "MoI*": 1.2, "MoI3*": 0.072}, "most_limiting_step": "N(CH3)2* → CH3NCH2* + H*, in the dose and purge of SiH3N(CH3)2. Its barrier on the bare face is 1.06 eV. Made ten times faster both ways, it raises the growth a few cycles later from 0.03 to 0.11, the most of 17 tried that pile up no residue. Over the last 20 of 200 more cycles the mean growth is 0.11 with that haste, and 0.03 without."}}, "rev-vdW-DF2, if every adsorbate crowds every other": {"50 to 75 °C": "no growth of Mo3Si, with solid MoI2 favoured", "100 °C": "no growth of Mo3Si", "125 to 175 °C": "self-limited growth, off the film's composition", "200 to 225 °C": "unlimited growth, off the film's composition", "250 °C": "unlimited growth, off the film's composition, with solid MoI2 favoured; a dose converts or removes nearly all of the main solid within reach, so the amounts may depend on that assumed depth", "275 to 325 °C": "unlimited growth, off the film's composition, with solid MoI2 favoured", "350 to 650 °C": "unlimited growth, off the film's composition"}, "rev-vdW-DF2, if a metal atom can join or leave the film with one halogen, as at a kink": {"50 °C": "self-limited growth, off the film's composition, with solid C favoured", "75 to 650 °C": "unlimited growth, off the film's composition, with solid C favoured"}}, "one_simulated_cycle": {"about": "Cycle 100 of rev-vdW-DF2's simulation at 150 °C, on each nm². Only the largest amounts are given.", "doses": [{"dose": "MoI4", "gases_given_off_less_taken_up": {"MoI4(g)": -13, "SiI4(g)": 9.7, "SiI2(g)": 3.1, "I2(g)": 0.017}, "left_after_its_purge": {"SiI3*": 2.5, "MoI3*": 2.2, "MoI2*": 0.1, "I*": 0.05}, "change_in_solids": {"MoSi2(s)": -5.0, "Mo5Si3(s)": 3.5, "Mo3Si(s)": 0.17}}, {"dose": "SiH3N(CH3)2", "gases_given_off_less_taken_up": {"H2(g)": 82, "SiH3N(CH3)2(g)": -41, "CH3NCH2(g)": 41, "SiI4(g)": 1.8, "MoI4(g)": 0.044, "SiI2(g)": 0.021}, "left_after_its_purge": {"Si*": 16, "MoI3*": 2.2, "I*": 0.23, "MoI2*": 0.11}, "change_in_solids": {"MoSi2(s)": 18, "Mo5Si3(s)": -3.5, "Mo3Si(s)": -0.17}}]}, "simulated_window_up_to_400_°C": {"rev-vdW-DF2": "none", "r²SCAN+rVV10": "none", "optB88-vdW": "none", "RPBE": "none", "agreement": "No functional has one.", "rev-vdW-DF2, if every adsorbate crowds every other": "none", "rev-vdW-DF2, if a metal atom can join or leave the film with one halogen, as at a kink": "none", "self-limited growth, without the window's other conditions": {"rev-vdW-DF2": "75 to 200 °C", "r²SCAN+rVV10": "150 to 275 °C", "optB88-vdW": "75 to 225 °C", "RPBE": "75 to 150 °C"}}}